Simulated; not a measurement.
{"formula": "Pd4SbP", "space_group": "Cmc2_1", "property": "plasma frequency and Fermi velocity", "method": {"name": "r²SCAN", "program": "The DFT code and BoltzTraP2 26.3.1", "known_error": "In our tests on 28 metals, its plasma frequencies missed the measured ones by 13% in the median and were mostly too high, most of all in the magnets Fe and FeSn, at 1.7 and 2.6 times the measured."}, "notes": ["BoltzTraP2 interpolated the bands from 1265 irreducible k-points. The sums over the Fermi surface are at 300 K, without spin–orbit coupling. The plasma frequency is Drude's, unscreened. All electrons are taken to have one mean free path λ, which isn't calculated. Correlations that make electrons heavier are left out."], "values": {"plasma_frequency_eV": 3.76, "rms_fermi_velocity_1e5_m_per_s": 5.4, "resistivity_times_mean_free_path_1e-16_ohm_m2": 19.6, "lowest_plasma_frequency_eV": 3.5, "highest_plasma_frequency_eV": 4.16, "resistivity_times_mean_free_path_along_best_axis_1e-16_ohm_m2": 16.1, "resistivity_times_mean_free_path_along_worst_axis_1e-16_ohm_m2": 23.6}, "structure": {"cell": {"a": 3.678, "b": 15.651, "c": 6.791}, "sites": [["Pd", "4a", 0, 0.0241, 0], ["Pd", "4a", 0, 0.1639, 0.4436], ["Pd", "4a", 0, 0.3418, 0.6143], ["Pd", "4a", 0, 0.4233, 0.2098], ["Sb", "4a", 0, 0.1996, 0.8398], ["P", "4a", 0, 0.442, 0.8645]], "relaxed_in": "r²SCAN", "starting_structure": "a calculated one, made by putting other elements into a structure from the Materials Project or the Crystallography Open Database and relaxing it with the learned potential PET-OMat"}, "ground_state": {"method": "r²SCAN", "program": "dft", "energy_above_hull_meV_per_atom": 13, "magnetic_order": "none"}, "notes_on_the_results": {"notes": ["The plasma frequency is 4.16 eV along b, 3.57 along c and 3.50 along a, with a root mean square of 3.76. On their own k-mesh, these sums have 0.30 states per eV and atom at the Fermi level.", "The resistivity times λ is 16.1 × 10⁻¹⁶ Ω m² along b, 20.4 along c and 23.6 along a, with a harmonic mean of 19.6."]}, "run_times": {"this_property": ["r²SCAN single point with band energies, 8 runs (12 atoms, 240 k-points): from 12 s (bands at 80 k-points) to 84 s (bands at 320 k-points) on 16 vCPUs, summing to 7.7 min.", "BoltzTraP2, band interpolation and Boltzmann transport, 4 runs (12 atoms, 5 bands): from 3 s (80 irreducible k-points) to 9 s (1,265 irreducible k-points) on 4 vCPUs (Intel Xeon), summing to 19 s.", "Together these used 2.1 vCPU-hours."]}}